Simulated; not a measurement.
{"title": "Selective deposition: binding and first reactions of BuSH [butanethiol] on amorphous SiO₂ with 4.1 Si–CH₃ per nm²", "notation": "A star marks what is bound to the surface.", "series": [{"series": "Selective deposition: BuSH [butanethiol] on each surface", "what_changes": "the surface"}, {"series": "Selective deposition: each inhibitor on amorphous SiO₂ with 4.1 Si–CH₃ per nm²", "what_changes": "the inhibitor"}], "method": {"slab": "The slab was cut from a glass that the learned potential PET-MAD-S 1.6 quenched from the melt, and that r²SCAN+rVV10 relaxed to zero stress. Its lower part is held, and the cut bonds there are capped with H or OH. That potential chose which silanols to condense, and annealed the top, and r²SCAN+rVV10 then chose among several forms. CH₃ took the place of every silanol's OH, and one Si bears two. For this record DFT relaxed all but the 34 held atoms of the slab's 113 (Si₂₉C₆H₂₄O₅₄), in a periodic cell of 12.05 by 12.04 Å at 91° (1.45 nm²) that is 32.5 Å high.", "dft": "Plane-wave PAW DFT, with a cutoff of 540 eV (around which the plane waves fade out), the Γ point alone, Gaussian smearing of 0.01 eV and a dipole correction. Each gas is one molecule in a box, at the same cutoff. Structures were converged on r²SCAN+rVV10's own forces, to 0.03 eV/Å unless a doubt says otherwise, by our optimiser, in which a learned potential only chooses the next point. Each energy is then a single point with a search for lower electronic states, magnetic ones included. The values in HSE06-D3(BJ), optB88-vdW, rev-vdW-DF2 and ωB97M-V are such single points on r²SCAN+rVV10's structures, and not those methods' own minima or saddles.", "search_for_poses": "Poses of the whole molecule were proposed by the learned potential PET-MAD-S 1.6.0 and another learned potential, from 240 starts and by brief heating. DFT relaxed 6 of the lowest. The bound state is the lowest that stayed whole, of those and of the reactions' own starts, and a lower one may exist.", "search_for_reactions": "The sorts of reaction were chosen by rule, from the molecule's groups and the face's sites. Each was searched with the potential PET-MAD (PET-MAD-S 1.6, learned from r²SCAN without spin), with D3(BJ) added, from many docked starts at a few sites of each kind and from the lowest poses, by climbing from half-made bonds and by driving them. A second search with a learned potential proposed further paths. DFT followed the likeliest paths of the likeliest sorts, going by their tops and by how firmly their products are held. A product is its own path's, and a lower one may lie at another site. A saddle has a negative curvature in DFT, and was followed down on both sides. No barrier was searched for between the gas, the bound state and a path's own start. A lower path, or another reaction altogether, may exist.", "warnings": "The optimiser's points go through the program's interface for dynamics, which can warn of a trajectory's energy whenever the search jumps to an unrelated structure. A real change of electronic state at a given structure shows against its single point, and is then listed as a doubt.", "states": "All of these are r²SCAN+rVV10's, unless a key names another method. An atom's number is its place in the cell, and a bonded neighbour is any atom within about 1.3 times the sum of the covalent radii, which at a saddle can be a mere contact. Energies count from the surface before the step, with any arriving gas far away. An imaginary wavenumber is from DFT's curvature along a direction that the optimiser's model gave, so its size is a lower limit. A slab's gap and edges are those of the whole thin slab at its k-points, surface states and underside included, so they aren't the material's own. Where a molecule has no bound empty level, its LUMO is a state of its box. The dipole is the whole cell's, and is positive where its positive end is on top. Lists of vibrations hold the other atoms still, and so can give a smaller imaginary one. Positions are those of the molecule and the atoms that hold it, with the vacuum along +z."}, "known_errors": ["This method's transition states missed our check against measurements: r²SCAN+rVV10 put 18 of 19, mostly of small molecules on silicon and metals, lower against the gas than experiments do, and was off by 0.38 eV on average (76% of their mean size, or 3.7 decades in a rate at 250 °C), and rev-vdW-DF2 by 0.30 eV (59%). A second check judged r²SCAN+rVV10's mean errors by pass marks that we fixed beforehand. Its measurements are mostly of small molecules, and its desorptions mostly of weakly bound ones, near 200 K. The 55 free-energy barriers to desorption from metals were 22% off, mostly too high, which passes, but is no better than guessing one value for all (rev-vdW-DF2 was 30% off, mostly too low, and misses). Without Au and Ag r²SCAN+rVV10's error is 32%, which would miss. The 31 on bare oxides and graphite were 18% off, which passes (rev-vdW-DF2 was 29% off, and misses). The 20 prefactors of desorption were 1.5 decades off, mostly too high, which only just passes, but is no better than guessing one value for all. The 16 free-energy barriers to a first reaction on metals were 26% off, mostly too low, which misses (rev-vdW-DF2 was 26% off, mostly too low, and misses). The 14 free-energy barriers to a layer's decomposition on metals were 51% off, mostly too high, which misses, and is no better than guessing one value for all (rev-vdW-DF2 was 50% off, and misses). The worst was four times too high, in a perfect layer that left its fragments no free site, and 3 more layers gave no value. The 10 chances that a precursor reacts at a collision were 4.2 decades off, too high in 8, which misses, and is no better than guessing one value for all (rev-vdW-DF2 was 4.0 decades off, too high in 8, and misses). About half of those references are our estimates from the dose that saturates a face, whereas the calculation is for its best site. The 12 chances that H₂ or CH₄ reacts at a collision with a metal were 1.6 decades off, too high in 12, which passes (rev-vdW-DF2 was 1.0 decades off, too high in 10, and passes). The 43 full layers' densities were 27% off, which misses. On metals the outcome was right for 42 of 43 molecules that react on heating, and 18 of 27 that leave whole, which misses. Another 5 of its slowest cases hadn't ended. No rate was checked for a precursor of Mo, Ru or Hf, on a native oxide, or for any precursor on a layer.", "In r²SCAN+rVV10, 39 bound states moved by 0.02 eV on average (1% of the binding), and by 0.2 eV at most. The tops of 34 fastest reactions moved by 0.11 eV (11% of the barrier): four were lower by 0.1 to 0.5 eV, and three were higher, the worst by 0.8 and 1.2 eV. Once a slower reaction's top fell by 0.5 eV, which made it the fastest. Both searches share their potentials and their rules for sites, so they can miss the same path.", "Outside the rates, energies are electronic ones, extrapolated to no smearing, with no zero-point, thermal or entropy terms and no spin–orbit coupling. They hold for this slab and coverage, and the slab's size wasn't varied for this case.", "The face is one ideal slab, without steps, defects or impurities other than any that its description names, and it carries one such molecule in each cell.", "These are calculated steps on ideal slabs, and no forecast of whether or where a film grows, even where the methods agree. A rule that we built on such steps called 22 of 50 published cases of selective deposition rightly (44%), where always saying “no selectivity” gets 25.", "The methylated SiO₂ slab may not be in its lowest form. "], "doubts": ["This is one patch of 1.5 nm² of one glass, whose sites differ from each other and from other patches'. It has strained small rings, and hollows about 5 Å deep. Its CH₃ are crowded, so taking one off can also release strain."], "binding": {"value": {"quantity": "adsorption energy, which is negative where it binds. With its sign turned it's the barrier to desorption, if none lies in the way of adsorption", "eV": {"r²SCAN+rVV10": -0.58, "HSE06-D3(BJ)": -0.71, "optB88-vdW": -0.81, "rev-vdW-DF2": -0.56, "ωB97M-V": -0.66}, "agreement": "The slab's 5 methods with dispersion agree on the sign, and span 0.25 eV, or 43% of r²SCAN+rVV10's value."}, "relaxed_poses_above_the_lowest_in_r²SCAN+rVV10_eV": "0.00, 0.00, 0.02, 0.03, 0.08, 0.15. These are the relaxations' own energies, before any search for a lower magnetic state.", "held_by": "no bond or hydrogen bond, going by distances", "shortest_distances_Å": {"its H to the face's H": 2.11}, "states": {"the surface alone": {"bonded_neighbours_Å": {"H109": "C106 1.09", "H111": "C110 1.09"}, "bader_charges_e": {"H109": 0.02, "H111": 0.02}, "gap_eV": {"r²SCAN+rVV10": 6.15, "HSE06-D3(BJ)": 6.98}, "band_edges_from_the_vacuum_eV": {"r²SCAN+rVV10": {"highest_filled": -7.25, "lowest_empty": -1.11}, "HSE06-D3(BJ)": {"highest_filled": -7.93, "lowest_empty": -0.94}}, "dipole_e_Å": 0.12}, "the free molecule": {"bonded_neighbours_Å": {"S118": "H128 1.34, C117 1.82", "H122": "C115 1.10"}, "bader_charges_e": {"S118": 0.0, "H122": -0.03}, "homo_lumo_gap_eV": {"r²SCAN+rVV10": 5.37, "HSE06-D3(BJ)": 5.76}}, "the bound molecule": {"bonded_neighbours_Å": {"H109": "C106 1.09", "H111": "C110 1.09", "S118": "H128 1.34, C117 1.82", "H122": "C115 1.10"}, "bader_charges_e": {"H109": 0.02, "H111": 0.04, "S118": -0.02, "H122": -0.04, "sum over the atoms from the gas": 0.03}, "gap_eV": {"r²SCAN+rVV10": 4.42, "HSE06-D3(BJ)": 5.22}, "dipole_e_Å": 0.02}}, "vibrations": {"method": "r²SCAN+rVV10, harmonic, with imaginary wavenumbers written as negative", "moving_atoms": "C4H10S", "zero_point_energy_less_the_reactants_eV": 0.03, "wavenumbers_per_cm": [3098, 3096, 3087, 3064, 3043, 3024, 3015, 3005, 2989, 2671, 1505, 1494, 1490, 1482, 1476, 1397, 1379, 1332, 1318, 1298, 1243, 1221, 1134, 1076, 1069, 1036, 926, 919, 842, 794, 746, 736, 394, 323, 298, 255, 175, 146, 117, 109, 78, 57, 48, 41, 29]}, "positions_Å": "C106 11.11 12.90 16.04; H109 12.18 12.80 15.82; C110 19.04 18.22 15.79; H111 18.20 17.55 15.59; C114 14.33 12.25 18.08; C115 14.85 12.83 16.78; C116 14.84 14.35 16.75; C117 15.20 14.89 15.37; S118 15.51 16.68 15.49; H119 14.93 12.59 18.93; H120 13.30 12.56 18.27; H121 14.35 11.16 18.07; H122 14.25 12.45 15.94; H123 15.87 12.48 16.59; H124 13.86 14.73 17.05; H125 15.55 14.73 17.49; H126 14.39 14.71 14.67; H127 16.09 14.39 14.99; H128 15.81 16.90 14.20"}, "reactions": [{"sort": "scission of its S–H bond", "equation": "BuSH → SBu* + H*, by S–H scission, opening one of the face's Si–O bonds", "reacting_bonds": {"where_the_path's_search_began": "with the molecule's H brought to an O atom bonded to two Si, and its S to a Si atom bonded to four O, across the bond between those", "bonds_to_form": ["H128–O89", "S118–Si62"], "bonds_to_break": ["S118–H128", "O89–Si62"]}, "outcome": "One saddle was found on the path.", "values": [{"quantity": "barrier, from the bound molecule to the highest saddle", "eV": {"r²SCAN+rVV10": 1.23, "HSE06-D3(BJ)": 1.24, "optB88-vdW": 1.29, "rev-vdW-DF2": 1.22, "ωB97M-V": 1.44}, "agreement": "The slab's 5 methods with dispersion span 0.22 eV, or 18% of r²SCAN+rVV10's value."}, {"quantity": "energy of the highest saddle, from the reactants apart", "eV": {"r²SCAN+rVV10": 0.66, "HSE06-D3(BJ)": 0.52, "optB88-vdW": 0.49, "rev-vdW-DF2": 0.65, "ωB97M-V": 0.78}, "agreement": "The slab's 5 methods with dispersion agree on the sign, and span 0.29 eV, or 44% of r²SCAN+rVV10's value."}, {"quantity": "reaction energy with all the products on the surface, from the reactants apart", "eV": {"r²SCAN+rVV10": -0.23, "HSE06-D3(BJ)": -0.38, "optB88-vdW": -0.27, "rev-vdW-DF2": -0.04, "ωB97M-V": -0.26}, "agreement": "The slab's 5 methods with dispersion agree on the sign, and span 0.34 eV, or 148% of r²SCAN+rVV10's value."}], "states": [{"state": "the path's start", "is": "a minimum", "energy_eV": -0.47, "lengths_Å": {"H128–O89": 2.55, "S118–Si62": 3.9, "S118–H128": 1.34, "O89–Si62": 1.65}, "bonded_neighbours_Å": {"Si62": "O68 1.63, O49 1.63, O56 1.63, O89 1.65", "O89": "Si62 1.65, Si75 1.65", "S118": "H128 1.34, C117 1.83", "H128": "S118 1.34"}, "bader_charges_e": {"Si62": 3.34, "O89": -1.68, "S118": 0.01, "H128": -0.02, "sum over the atoms from the gas": 0.03}, "gap_eV": {"r²SCAN+rVV10": 4.25, "HSE06-D3(BJ)": 5.01}, "dipole_e_Å": 0.15}, {"state": "the saddle", "is": "a saddle", "energy_eV": 0.66, "lengths_Å": {"H128–O89": 1.23, "S118–Si62": 2.35, "S118–H128": 1.6, "O89–Si62": 1.84}, "angles_deg": {"S118–H128–O89": 132, "Si62–O89–H128": 88, "H128–S118–Si62": 64, "O89–Si62–S118": 76}, "imaginary_wavenumber_per_cm": 962, "bonded_neighbours_Å": {"Si62": "O68 1.65, O56 1.66, O49 1.66, O89 1.84, S118 2.35", "O89": "H128 1.23, Si75 1.63, Si62 1.84", "S118": "H128 1.60, C117 1.83, Si62 2.35", "H128": "O89 1.23, S118 1.60"}, "bader_charges_e": {"Si62": 3.25, "O89": -1.57, "S118": -0.54, "H128": 0.46, "sum over the atoms from the gas": 0.0}, "gap_eV": {"r²SCAN+rVV10": 5.56, "HSE06-D3(BJ)": 6.24}, "dipole_e_Å": 0.35}, {"state": "the path's end", "is": "a minimum", "energy_eV": -0.23, "lengths_Å": {"H128–O89": 0.97, "S118–Si62": 2.11, "S118–H128": 3.55, "O89–Si62": 3.3}, "bonded_neighbours_Å": {"Si62": "O56 1.60, O68 1.62, O49 1.66, S118 2.11", "O89": "H128 0.97, Si75 1.61", "S118": "C117 1.84, Si62 2.11", "H128": "O89 0.97"}, "bader_charges_e": {"Si62": 3.23, "O89": -1.53, "S118": -0.78, "H128": 0.67, "sum over the atoms from the gas": -0.02}, "gap_eV": {"r²SCAN+rVV10": 5.08, "HSE06-D3(BJ)": 5.77}, "dipole_e_Å": 0.2}], "vibrations_at_its_top": {"method": "r²SCAN+rVV10, harmonic, with imaginary wavenumbers written as negative", "moving_atoms": "C4H10OSSi", "zero_point_energy_less_the_reactants_eV": -0.04, "wavenumbers_per_cm": [3113, 3095, 3089, 3059, 3029, 3027, 3018, 3012, 2985, 1519, 1504, 1491, 1485, 1477, 1460, 1402, 1375, 1326, 1322, 1302, 1239, 1222, 1127, 1080, 1065, 1038, 988, 917, 898, 840, 778, 732, 727, 666, 651, 536, 436, 404, 395, 340, 263, 246, 209, 164, 129, 128, 113, 76, 69, 48, -930]}, "positions_Å": {"the saddle": "O49 1.63 6.74 11.60; O56 1.57 4.43 12.61; Si62 1.62 6.02 13.10; O68 0.26 5.99 14.04; Si75 1.12 8.80 14.49; O89 2.06 7.64 13.83; C114 3.09 1.07 16.70; C115 2.88 2.57 16.79; C116 3.17 3.28 15.47; C117 3.19 4.79 15.64; S118 3.70 5.65 14.11; H119 2.51 0.64 15.88; H120 4.14 0.84 16.50; H121 2.80 0.56 17.62; H122 3.53 2.98 17.58; H123 1.85 2.79 17.11; H124 4.13 2.94 15.07; H125 2.42 3.00 14.72; H126 3.93 5.08 16.40; H127 2.22 5.17 15.97; H128 3.07 7.11 14.30", "the path's end": "O49 1.80 6.85 11.78; O56 1.86 4.35 12.38; Si62 1.73 5.79 13.05; O68 0.31 5.88 13.82; Si75 0.80 9.19 14.38; O89 0.90 8.97 12.79; C114 2.87 1.29 16.38; C115 2.74 2.78 16.68; C116 2.87 3.62 15.42; C117 3.02 5.10 15.74; S118 3.37 6.19 14.30; H119 2.19 0.99 15.58; H120 3.88 1.05 16.04; H121 2.65 0.67 17.25; H122 3.52 3.07 17.40; H123 1.78 2.99 17.17; H124 3.72 3.29 14.82; H125 1.98 3.46 14.79; H126 3.89 5.26 16.39; H127 2.15 5.49 16.27; H128 1.24 8.20 12.31"}}], "rates": {"about": "Rates are by transition-state theory, from each named method's energies on r²SCAN+rVV10's structures, with a value for each temperature. The spread is the range of the methods' logarithms. rev-vdW-DF2 and optB88-vdW are close kin, so their agreement shows little. Gases are ideal, with their translation, rigid rotation, symmetry number and spin. Calculated vibrations are r²SCAN+rVV10's harmonic ones, of the whole molecule and of the surface's light atoms that it engages. A small imaginary one counts as real, and any under 50 cm⁻¹ is raised to that. Every site is taken to cover 0.2 nm², to match the calculated one, to ignore its neighbours and to trap each molecule that strikes it while it's empty. Desorption follows from that by detailed balance. “At once” marks a constant over kT/h, about 10¹³ s⁻¹, where this theory fails and no spread is given. A reaction's rate is how fast an unreacted site is converted for good, if that were its only reaction. A product can fall back until its by-product leaves, or until a further step uses it up, which is assumed to take a second. Only the time that a site spends unreacted is counted, so a rate can exceed that step's. The rate includes the wait for a molecule, so it can't exceed the collisions, and methods that all reach that limit may still differ on the barrier. Tunnelling, other conformers and a weakly bound molecule's free gliding are left out, so the spread isn't the whole error. These are single steps on an ideal face, and not rates of growth.", "celsius": [150, 250, 350, 450], "gas_pressure_Pa": 10, "log10_collisions_with_a_site_per_second": [4.4, 4.4, 4.3, 4.3], "the_whole_molecule": {"vibrations": "calculated", "entropy_of_adsorption_J_per_mol_K_at_250_C_and_1_bar": -165, "desorption": {"log10_prefactor_per_second_at_250_C": 16.8, "arrhenius_activation_energy_eV_at_250_C": {"r²SCAN+rVV10": 0.46, "rev-vdW-DF2": 0.45, "optB88-vdW": 0.69, "HSE06-D3(BJ)": 0.6, "ωB97M-V": 0.54}, "log10_rate_constant_per_second": {"r²SCAN+rVV10": [11.3, 12.3, 13.0, "at once"], "rev-vdW-DF2": [11.4, 12.5, "at once", "at once"], "optB88-vdW": [8.6, 10.1, 11.2, 11.9], "HSE06-D3(BJ)": [9.6, 11.0, 11.9, 12.6], "ωB97M-V": [10.3, 11.6, 12.4, 13.0], "spread": [2.8, 2.4, null, null]}}, "log10_share_of_sites_taken_if_it_did_not_react": {"r²SCAN+rVV10": [-6.8, -8.0, -8.7, -9.2], "rev-vdW-DF2": [-7.0, -8.1, -8.8, -9.3], "optB88-vdW": [-4.1, -5.8, -6.9, -7.6], "HSE06-D3(BJ)": [-5.2, -6.6, -7.6, -8.3], "ωB97M-V": [-5.9, -7.2, -8.1, -8.7], "spread": [2.9, 2.3, 1.9, 1.7]}}, "reactions": [{"equation": "BuSH → SBu* + H*, by S–H scission, opening one of the face's Si–O bonds", "note": "By r²SCAN+rVV10 at 150 °C its product mostly falls back, so its rate rests on the assumed further step, and would be higher if that is quicker.", "vibrations": "calculated", "over_its_transition_state_from_the_bound_molecule": {"log10_prefactor_per_second_at_250_C": 11.6, "arrhenius_activation_energy_eV_at_250_C": {"r²SCAN+rVV10": 1.16, "rev-vdW-DF2": 1.14, "optB88-vdW": 1.22, "HSE06-D3(BJ)": 1.16, "ωB97M-V": 1.37}, "log10_rate_constant_per_second": {"r²SCAN+rVV10": [-2.2, 0.5, 2.2, 3.6], "rev-vdW-DF2": [-2.0, 0.6, 2.4, 3.7], "optB88-vdW": [-2.9, -0.1, 1.8, 3.1], "HSE06-D3(BJ)": [-2.2, 0.4, 2.2, 3.5], "ωB97M-V": [-4.7, -1.5, 0.6, 2.1], "spread": [2.7, 2.1, 1.8, 1.6]}}, "log10_reverse_rate_constant_per_second": {"r²SCAN+rVV10": [4.0, 5.8, 7.0, 7.8], "rev-vdW-DF2": [6.4, 7.7, 8.6, 9.2], "optB88-vdW": [5.7, 7.1, 8.1, 8.8], "HSE06-D3(BJ)": [3.9, 5.7, 6.9, 7.8], "ωB97M-V": [2.2, 4.3, 5.7, 6.7], "spread": [4.2, 3.4, 2.9, 2.5]}, "log10_rate_of_first_reaching_its_product_per_site_per_second": {"r²SCAN+rVV10": [-9.0, -7.5, -6.5, -5.7], "rev-vdW-DF2": [-9.0, -7.5, -6.4, -5.7], "optB88-vdW": [-7.0, -5.9, -5.1, -4.5], "HSE06-D3(BJ)": [-7.4, -6.2, -5.4, -4.7], "ωB97M-V": [-10.6, -8.8, -7.5, -6.6], "spread": [3.6, 2.9, 2.4, 2.1]}, "log10_rate_per_site_per_second": {"r²SCAN+rVV10": [-13.1, -13.3, -13.4, -13.5], "rev-vdW-DF2": [-15.4, -15.2, -15.0, -14.9], "optB88-vdW": [-12.7, -13.0, -13.2, -13.3], "HSE06-D3(BJ)": [-11.4, -11.9, -12.3, -12.5], "ωB97M-V": [-12.7, -13.0, -13.2, -13.3], "spread": [4.0, 3.3, 2.7, 2.4]}}]}, "run_times": ["placing of the adsorbate's starts, by geometry alone: 4 s on 4 vCPUs (AMD EPYC).", "relaxations with a learned potential, and not DFT, 2 runs (128 atoms): 1 to 54 s each on one shared H100.", "anneals by molecular dynamics, and relaxations with a learned potential, and not DFT, 2 runs (128 atoms): 64 to 92 s each on one shared H100.", "search for poses with the learned potential PET-MAD-S 1.6.0 and D3 (128 atoms): 1,655 s on 16 vCPUs (AMD EPYC).", "r²SCAN+rVV10 relaxation, with the learned potential PET-MAD choosing the steps, 10 runs (113 to 128 atoms): 44 to 147 s each on 16 vCPUs (AMD EPYC, Intel Xeon).", "r²SCAN+rVV10 single point, with a search for lower electronic states, 8 runs (113 to 128 atoms): 49 to 86 s each on 16 vCPUs (AMD EPYC).", "r²SCAN+rVV10 relaxation of a molecule in the DFT code, with the learned potential PET-MAD choosing the steps (15 atoms): 25 s on 8 vCPUs (AMD EPYC).", "r²SCAN+rVV10 single point of a molecule in the DFT code, with a search for lower electronic states (15 atoms): 36 s on 8 vCPUs (AMD EPYC).", "search for the step's paths with the learned potential PET-MAD and D3(BJ) (128 atoms): 5,337 s on 16 vCPUs (AMD EPYC).", "first guesses at the step's saddles with the learned potential PET-MAD and D3(BJ) (128 atoms): 739 s on 16 vCPUs (AMD EPYC).", "searches for saddles and their ends with a learned potential, and not DFT, 3 runs (128 atoms): 41 to 158 s each on one shared H100.", "turning groups about their bonds, with no energies: 2 s on 4 vCPUs (AMD EPYC).", "checks of the proposed structures with the learned potential PET-MAD and D3(BJ) (128 atoms): 194 s on 8 vCPUs (AMD EPYC).", "r²SCAN+rVV10 search for saddles and their ends in the DFT code, with the learned potential PET-MAD choosing the steps (128 atoms): 1,594 s on 32 vCPUs (Intel Xeon).", "rev-vdW-DF2 single point of a molecule in the DFT code, with a search for lower electronic states (15 atoms): 18 s on 8 vCPUs (AMD EPYC).", "optB88-vdW single point of a molecule in the DFT code, with a search for lower electronic states (15 atoms): 18 s on 8 vCPUs (AMD EPYC).", "HSE06-D3(BJ) single point of a molecule in the DFT code, with a search for lower electronic states (15 atoms): 21 s on 8 vCPUs (AMD EPYC).", "ωB97M-V single point of a molecule in the DFT code, with a search for lower electronic states (15 atoms): 61 s on 8 vCPUs (AMD EPYC).", "rev-vdW-DF2 single point, with a search for lower electronic states, 2 runs (113 to 128 atoms): 35 to 53 s each on 16 vCPUs (AMD EPYC).", "optB88-vdW single point, with a search for lower electronic states, 2 runs (113 to 128 atoms): 36 to 121 s each on 16 vCPUs (AMD EPYC, Intel Xeon).", "HSE06-D3(BJ) single point, with a search for lower electronic states, 2 runs (113 to 128 atoms): 429 to 568 s each on 16 vCPUs (Intel Xeon).", "ωB97M-V single point, with a search for lower electronic states, 2 runs (113 to 128 atoms): 390 to 1,720 s each on 16 vCPUs (AMD EPYC, Intel Xeon).", "rev-vdW-DF2 single points on 3 structures in the DFT code, with a search for lower electronic states (128 atoms): 123 s on 16 vCPUs (AMD EPYC).", "optB88-vdW single points on 3 structures in the DFT code, with a search for lower electronic states (128 atoms): 240 s on 16 vCPUs (AMD EPYC).", "HSE06-D3(BJ) single points on 3 structures in the DFT code, with a search for lower electronic states (128 atoms): 483 s on 16 vCPUs (AMD EPYC).", "ωB97M-V single points on 3 structures in the DFT code, with a search for lower electronic states (128 atoms): 2,259 s on 16 vCPUs (Intel Xeon).", "r²SCAN+rVV10 force constants by finite differences in the DFT code, 8 runs (113 to 128 atoms): 211 to 1,428 s each on 16 vCPUs (AMD EPYC, Intel Xeon).", "r²SCAN+rVV10 force constants by finite differences in the DFT code (15 atoms): 478 s on 8 vCPUs (AMD EPYC)."]}